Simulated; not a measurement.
{"formula": "Hg3Ni3PdO8", "space_group": "C2/m", "property": "magnetic ordering temperature, exchange couplings and magnons", "method": {"name": "r²SCAN+U (U = 2.4 eV on Ni) fit to collinear orders' energies, with a classical Monte Carlo", "program": "The DFT code and UppASD 6.0.2", "known_error": "On oxides and fluorides with a U it was mostly too low, and came within a quarter of the measured ordering temperature for 7 of 9 in our first test but only 1 of 11 in a second, where it gave 0.1 to 2 times the measured one, and it was far too high for a ferromagnetic iodide."}, "notes": ["These values belong to the calculated collinear order, which may well not be the real one, and another order would have others.", "The couplings are from the energies of collinear orders, with the relaxed crystal held. 24 runs were made, in cells of up to 30 atoms. The k-meshes have 48 to 100 points.", "The model leaves out anisotropy, which can hold a collinear order against a small gain.", "The Curie–Weiss temperature is much rougher than an ordering temperature, and can have the wrong sign where couplings compete.", "A coupling's neighbours are the number of such pairs that an atom of its first site has, on average.", "With the same couplings, quantum spins S would have mean-field and Curie–Weiss temperatures (S + 1)/S times as large as these classical ones.", "With a U the couplings and magnons may still be too strong. Classical spins order too low, which can hide that in the temperature.", "An element's sites are numbered as they come in the structure.", "The values leave out spin–orbit coupling.", "The remaining notes are on the crystal's structure and ground state.", "In our tests on oxides of divalent Mn or Ni, the gap in r²SCAN with a U was mostly too narrow, by up to 1.8 eV.", "r²SCAN+U can choose the wrong magnetic order, or give one to a crystal that really has none."], "caution": "Some of these results are doubtful; see the notes after them.", "values": {"neel_temperature_K": null, "mean_field_temperature_K": null, "curie_weiss_temperature_K": -54, "model_keeps_the_order": false, "magnon_bandwidth_meV": null, "mean_spins_with_what_they_induce_μB": {"Ni1": 2.0, "Ni2": 2.0}, "chief_couplings": [{"pair": "Ni1–Ni2", "distance_Å": 3.08, "neighbours": 4, "spins": "half opposed", "J_meV": -0.79}, {"pair": "Ni1–Ni2", "distance_Å": 6.58, "neighbours": 4, "spins": "half opposed", "J_meV": -0.77}, {"pair": "Ni2–Ni2", "distance_Å": 6.14, "neighbours": 2, "spins": "parallel", "J_meV": -1.82}, {"pair": "Ni2–Ni2", "distance_Å": 6.16, "neighbours": 2, "spins": "opposed", "J_meV": -2.18}, {"pair": "Ni2–Ni2", "distance_Å": 6.16, "neighbours": 2, "spins": "opposed", "J_meV": -1.6}, {"pair": "Ni2–Ni2", "distance_Å": 6.59, "neighbours": 2, "spins": "opposed", "J_meV": -0.72}, {"pair": "Ni1–Ni1", "distance_Å": 6.16, "neighbours": 4, "spins": "opposed", "J_meV": -1.13}]}, "structure": {"cell": {"a": 10.683, "b": 6.141, "c": 7.93, "beta": 132.67}, "sites": [["Hg", "2a", 0, 0, 0], ["Hg", "4e", 0.25, 0.25, 0], ["Ni", "2d", 0, 0.5, 0.5], ["Ni", "4f", 0.25, 0.25, 0.5], ["Pd", "2c", 0, 0, 0.5], ["O", "4i", 0.2383, 0, 0.3163], ["O", "4i", 0.2501, 0, 0.6767], ["O", "8j", 0.0128, 0.2447, 0.6788]], "relaxed_in": "r²SCAN+U (U = 2.4 eV on Ni)", "starting_structure": "a calculated one from the Alexandria database"}, "ground_state": {"method": "r²SCAN+U", "program": "dft", "energy_above_hull_meV_per_atom": 49, "magnetic_order": "antiferromagnetic"}, "notes_on_the_results": {"notes": ["They are fitted to E = −Σ J e·e over pairs of unit vectors, so a positive J favours parallel spins. There are 15 couplings, out to 6.6 Å, which take in those of longer bonds. Of the couplings, 8 are too small to tell from none, and taken as none. The fit misses the energies by 0.39 meV per spin, where those energies span 10 meV per spin. So large a misfit could hide weak couplings that matter, so the results are rough.", "All of one atom's couplings add up to: Ni1 +4.50, Ni2 +5.36 meV. In such a sum each counts as positive where it favours this order. In the model, parallel spins lie 9.6 meV per spin above this order, with the structure held.", "Cooled in UppASD, the model ends in a spiral or canted state, 0.98 meV per spin below this order. That gain is 27.9% of the cooled state's energy. In that state the Ni2–Ni2 pairs at 6.14 Å that are parallel in this order have a mean cosine of −0.46, and the Ni2–Ni2 pairs at 6.16 Å that are opposed in this order have a mean cosine of −0.51.", "In a classical Monte Carlo (UppASD) the cooled state orders at 15 K, against 28 K in mean field. Since that state isn't the collinear order that was calculated, neither of its temperatures is given as a value."]}, "run_times": {"this_property": ["r²SCAN+U single point, 24 runs (spin-polarised): from 13 s (15 atoms, 100 k-points) to 88 s (30 atoms, 60 k-points) on 16 vCPUs (Intel Xeon), summing to 19 min.", "UppASD, classical Heisenberg Monte Carlo temperature scan with the model's ground state (6 spins and 36 couplings per cell, supercells of some thousands of spins): 38 s on 16 vCPUs (AMD EPYC).", "Together these used 5.2 vCPU-hours."]}}